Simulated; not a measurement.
{"fragment": "CHOH", "formula": "CH2O", "face": "RuAl(100)", "about": "Part of a network of reactions for the thermal atomic layer deposition of RuAl on itself. The slab was cut from the crystal at rev-vdW-DF2's lattice (a = 2.993 Å), and is 8.8 Å thick, with its lowest 57% of atoms held and Al outermost. In rev-vdW-DF2 it had the lowest surface energy of 8 endings of 5 low-index faces that aren't polar, each in its smallest cell, at chemical potentials midway between those of the film's equilibria with its two neighbouring solids. In rev-vdW-DF2's tests of this slab with Cl, CO and an adatom, a finer k-mesh than the energies' moved an energy of adsorption by up to 0.02 eV (0.9%), a wider cell (where the site was the same) by 0.02 eV (0.9%), and more held layers by 0.02 eV (1.2%), where the percentages are of those energies' mean size.", "method": "Plane-wave PAW DFT. rev-vdW-DF2 made the structures and vibrations, from starts that learned potentials proposed, and r²SCAN+rVV10, optB88-vdW and RPBE are single points on those structures. optB88-vdW is close kin to rev-vdW-DF2, so their agreement shows little, and RPBE has no dispersion, so it binds large fragments too weakly. A star marks what is adsorbed. Each fragment is alone in its cell on a clean face, where a film that grows is crowded and rough. Energies are electronic, with no zero-point energy unless they say so. The slab is Al48Ru36, with its lowest 48 atoms held, in a cell of 1.07 nm² by 25 Å, with a dipole correction. Its k-mesh is 2×2 shifted for structures and 3×3 for energies, which are extrapolated from a Gaussian smearing of 0.2 eV. Each energy had a search for lower electronic states. rev-vdW-DF2's also tested for a magnet, and the other methods have spin only where it found one. Free molecules and solids were relaxed in rev-vdW-DF2 too, in cells and meshes of their own, and each method has one cutoff for them and the slab. Atoms count as bonded within 1.22 times the sum of their covalent radii plus 0.1 Å, and hollows of different stacking aren't told apart. Wavenumbers are with the slab held still, so by the reduced mass the stretch of a bond to one of its atoms is too low, by up to about half where that atom is much the lighter.", "search": "The learned potential PET-MAD relaxed 40 starts, which were made by docking it at random sites. It then tried 16 changes to the lowest. Another learned potential relaxed 96 more starts. DFT relaxed 4 of the proposed structures.", "known_errors": ["Against 9 binding energies of H, O and small molecules on Ru, Rh and Ir, derived from measurements, the mean absolute error was 0.33 eV (29% of the mean size) in rev-vdW-DF2, 0.49 (43%) in r²SCAN+rVV10, 0.33 (29%) in optB88-vdW and 0.29 (25%) in RPBE. In rev-vdW-DF2, all of them were too strong. RPBE's error is mostly that of NH₃ and two alkanes, which it binds too weakly or not at all. In rev-vdW-DF2, 7 differences between them of over 0.2 eV (0.61 on average) were 25% off, and 100% had the right sign. So rev-vdW-DF2 missed our pass mark (0.2 eV and 25%, with differences under 50% off and 85% right in sign). Trends between faces are barely tested. No measured case had a halogen, a precursor or a large ligand, or was on Mo or a compound.", "A random 75 early fragments were searched again, about three times as hard and from another seed. In rev-vdW-DF2 that found a state over 0.1 eV lower (3% of a mean formation energy) in 6 of them, by at most 0.8 eV. The larger ones among them had had about 50 to 65 starts on PET-MAD, where later ones have 112."], "formation_energy_eV": {"reaction": "CH4(g) + H2O(g) → CHOH* + 2 H2(g)", "rev-vdW-DF2": 1.83, "r²SCAN+rVV10": 1.99, "optB88-vdW": 1.78, "RPBE": 2.54, "range": "0.76 eV, 37% of their mean size (0.21 eV without RPBE)", "signs": "agree"}, "in_rev-vdW-DF2": {"bonded": "C to 2 Al and 1 Ru; O to 1 Al", "bonds_to_the_slab_Å": {"C1–Al(s)": [1.95, 2.49], "C1–Ru(s)": [2.33], "O3–Al(s)": [1.91]}, "own_bonds_Å": {"C1–H2": 1.11, "C1–O3": 1.58, "O3–H4": 0.98}, "bader_charge_e": -1.37, "bader_charges_e": {"C1": -0.7, "H2": -0.04, "O3": -1.18, "H4": 0.56}, "work_function_eV": {"clean": 3.36, "with_it": 3.24}, "d_band_centre_of_the_bonded_atoms_when_clean_eV": -1.24, "largest_move_of_a_slab_atom_Å": 0.19, "poses_and_their_eV_above_it_on_the_structures_mesh": [["C to 2 Al and 1 Ru; O to 1 Al", 0.0], ["C to 2 Al; O to 1 Al", 0.12]], "structure_Å": "C1 0.00 0.00 1.15; H2 -0.81 0.20 1.89; O3 1.23 0.75 1.80; H4 1.66 0.11 2.40; Ru(s) -0.13 0.54 -1.11; Al(s) 2.01 1.01 0.08; Al(s) 0.31 -1.63 0.14"}, "run_times": ["a search for a fragment's poses with the learned potential PET-MAD (88 atoms): 118 s on 16 vCPUs (AMD EPYC).", "relaxations with a learned potential, and not DFT (88 atoms): 5 s on one shared H100.", "rev-vdW-DF2 relaxation of a slab, 5 runs (84 to 88 atoms): 28 to 100 s each on 16 vCPUs (AMD EPYC).", "rev-vdW-DF2 single point on a slab, with a search for lower electronic states, 3 runs (84 to 88 atoms): 19 to 280 s each on 16 vCPUs (AMD EPYC).", "r²SCAN+rVV10 single point on a slab, with a search for lower electronic states, 2 runs (84 to 88 atoms): 89 to 143 s each on 16 vCPUs (AMD EPYC).", "optB88-vdW single point on a slab, with a search for lower electronic states, 2 runs (84 to 88 atoms): 42 to 61 s each on 16 vCPUs (AMD EPYC).", "RPBE single point on a slab, with a search for lower electronic states, 2 runs (84 to 88 atoms): 21 to 39 s each on 16 vCPUs (AMD EPYC).", "rev-vdW-DF2 force constants of an adsorbate by finite differences in the DFT code (88 atoms): 411 s on 16 vCPUs (AMD EPYC)."]}